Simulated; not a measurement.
{"formula": "La8Sb4AsTe3", "space_group": "R-3m", "property": "orbital make-up of the electronic states", "method": {"name": "r²SCAN+rVV10, with Löwdin's projections of the states", "program": "our DFT code", "known_error": "In our tests on 61 crystals, our DFT code and VASP agreed within 0.05 eV on a centre and 1 point on a share nine times in ten, but another choice of orbitals often changes a share by 10 to 60% of itself, and typically moves a centre by 0.1 eV, or by 0.3 for an early metal's d and 0.7 for a metal's p."}, "notes": ["Our DFT code projects the states on free atoms' orbitals, made orthogonal by Löwdin's method, and our own script averages over energy, so counts and shares are approximate.", "A shell's centre is the mean energy of the middle 80% of its filled states, over all its element's atoms, and its marks are the means around their 10% and 90% points. Its count includes its share of the bonds, so a formally empty shell has one too.", "Energies are from the Fermi level, and states are counted down to −12 eV, or −17 for La 5d, Sb 5s, Sb 5p, As 4s, As 4p, Te 5s and Te 5p. A shell may have gaps between its marks, so its centre is a mean and needn't be a level. Weight in a distant band can pull a mark far out, and the centre too.", "Densities of states are of both spins, and are converged to about 5%, except beside narrow peaks and in dips. Those at the Fermi level are averaged over about 0.1 eV, so beside a steep edge they take in its tail.", "The rest of the states lies in shells that aren't named, such as most elements' outer s, or in no orbital, as between the atoms. Most metals' empty p shells aren't projected on, so their neighbours' counts and shares take in part of that weight.", "The d shell of La is wide enough to take in part of the neighbours' states, so its weight in the filled states and at the Fermi level can be too high.", "The f shell of La is empty in the free atom, so its count is mixed in from other states, and its weight in the filled states and at the Fermi level depends much on the projection.", "These states are calculated without spin–orbit coupling, which would split Sb 5p and Te 5p."], "structure": {"cell": {"a": 9.149, "c": 22.332}, "sites": [["La", "6c", 0, 0, 0.2527], ["La", "18h", 0.1611, 0.8389, 0.5831], ["Sb", "3a", 0, 0, 0], ["Sb", "9e", 0.5, 0, 0], ["As", "3b", 0, 0, 0.5], ["Te", "9d", 0.5, 0, 0.5]], "relaxed_in": "r²SCAN+rVV10", "starting_structure": "a calculated one from the Alexandria database"}, "values": {"filled_shells": {"La 5d": {"electrons_per_atom": 2.0, "centre_eV": null, "lower_mark_eV": null, "upper_mark_eV": -0.7}, "La 4f": {"electrons_per_atom": 0.2, "centre_eV": -2.0, "lower_mark_eV": -4.5, "upper_mark_eV": -0.2}, "Sb 5s": {"electrons_per_atom": 1.5, "centre_eV": -9.17, "lower_mark_eV": -9.4, "upper_mark_eV": -8.8}, "Sb 5p": {"electrons_per_atom": 3.7, "centre_eV": -2.32, "lower_mark_eV": -3.3, "upper_mark_eV": -1.7}, "As 4s": {"electrons_per_atom": 1.5, "centre_eV": -10.48, "lower_mark_eV": -10.5, "upper_mark_eV": -10.3}, "As 4p": {"electrons_per_atom": 3.9, "centre_eV": -2.48, "lower_mark_eV": -3.1, "upper_mark_eV": -1.7}, "Te 5s": {"electrons_per_atom": 1.6, "centre_eV": -12.03, "lower_mark_eV": -12.1, "upper_mark_eV": -11.9}, "Te 5p": {"electrons_per_atom": 4.4, "centre_eV": -3.81, "lower_mark_eV": -4.4, "upper_mark_eV": -2.6}}, "states_at_the_fermi_level_per_eV_per_atom": 0.4, "mean_states_per_eV_per_atom_in_ranges_from_the_fermi_level": {"−1.5 to 0 eV": 0.17, "−0.3 to 0 eV": 0.32, "0 to 0.3 eV": 0.43, "0 to 1.5 eV": 1.1}, "shares_at_the_fermi_level_percent": {"La 5d": 74, "La 4f": 12, "Sb 5p": 5, "Te 5p": 3, "As 4p": 1, "the rest": 4}, "states_at_the_fermi_level_per_eV_per_atom_of_its_element": {"La 5d": 0.59, "La 4f": 0.097, "Sb 5s": 0.002, "Sb 5p": 0.085, "As 4s": 0.002, "As 4p": 0.074, "Te 5s": 0.003, "Te 5p": 0.062}}, "ground_state": {"method": "r²SCAN+rVV10", "program": "our DFT code", "energy_above_hull_meV_per_atom": 18, "magnetic_order": "none"}, "notes_on_the_results": {"notes": ["Part of La 5d lies far down, among the s bands, which pull its lower mark down to −7.7 eV, and can pull its centre too, which comes out at −2.84 eV, so neither is given as a value.", "Within 1.5 eV of the Fermi level the density of states, per eV and atom and averaged over about 0.1 eV, is highest (5.57) at the upper end of that range. Within 1.5 eV of the Fermi level it is lowest (0.020) at −1.05 eV."]}, "run_times": {"this_property": ["Our DFT code, r²SCAN+rVV10 single point with density of states (16 atoms, 5×5×5 k-mesh, 9×9×9 k-mesh for the density of states): 60 s on 16 vCPUs (AMD EPYC)."]}}